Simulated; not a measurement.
{"formula": "Ca3Ru2O7", "space_group": "Cmc2_1", "property": "Bader charges", "method": {"name": "r²SCAN, with Bader's analysis of the density", "program": "our DFT code", "known_error": "In our tests on over 100 crystals, our DFT code's and VASP's mean charges of an element differed by 0.01 e in the median, and by about 0.3 e at most, in perchlorates, where our DFT code's match a calculation with all the electrons."}, "notes": ["Sites are numbered by element in the order of the structure's list, and are given only where an element's atoms differ by 0.05 e or more.", "A Bader charge is not an oxidation state: in a salt it's usually smaller, and in an alloy it also counts how the atoms share the space.", "Our own script averages the atoms' charges, and gives any maximum of the density on a bond between two like atoms of a non-metal or metalloid to those atoms.", "Electrons between the atoms, as in an electride, count as an atom's unless the density has a maximum there.", "The remaining notes are on the crystal's structure and ground state.", "Without a U, r²SCAN can turn an insulating oxide or halide with moments into a metal.", "r²SCAN can give a metal moments that are too large, or that the real one lacks, and can choose the wrong order."], "caution": "The crystal's structure or ground state is in some doubt; see the notes after the results.", "values": {"mean_charges_e": {"Ca": 1.59, "Ru": 1.82, "O": -1.2}, "charges_of_unlike_sites_e": {"O1": -1.14, "O2": -1.18, "O3": -1.16, "O4": -1.29}, "mean_basin_volumes_Å3": {"Ca": 11.6, "Ru": 10.5, "O": 12.7}}, "structure": {"cell": {"a": 19.456, "b": 5.373, "c": 5.548}, "sites": [["Ca", "4a", 0, 0.2339, 0], ["Ca", "8b", 0.1883, 0.2431, 0.1151], ["Ru", "8b", 0.0988, 0.2525, 0.5595], ["O", "4a", 0, 0.3379, 0.5803], ["O", "8b", 0.0806, 0.052, 0.26], ["O", "8b", 0.1169, 0.4503, 0.8541], ["O", "8b", 0.1986, 0.1795, 0.5381]], "relaxed_in": "r²SCAN", "starting_structure": "a calculated one from the Materials Project"}, "ground_state": {"method": "r²SCAN", "program": "our DFT code", "energy_above_hull_meV_per_atom": 7, "magnetic_order": "ferromagnetic", "kind_of_order_is_decided_in_this_method": false}, "notes_on_the_results": {"notes": ["The remaining notes are on the crystal's structure and ground state.", "Learned potentials relaxed some other structures of this formula and put them higher, and DFT didn't calculate them, so one may still be lower.", "The magnetic order is undecided, since the lowest states are too close to rank with confidence.", "The ground state leaves out spin–orbit coupling, which is strong on Ru, and can change or remove the moments, and with them the order and any gap."]}, "run_times": {"this_property": ["Our DFT code, r²SCAN single point with Bader charges (24 atoms, 384 k-points, spin-polarised): 65 s on 16 vCPUs (AMD EPYC)."]}}